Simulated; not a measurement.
{"formula": "Cu6OF11", "space_group": "P1", "property": "relaxed structure and formation energy", "method": {"name": "r²SCAN", "program": "dft", "known_error": "On oxides and halides in our tests, it missed measured formation enthalpies by 0.07 eV per atom and volumes by 1% on average. Its competing phases and elements may have used any of our builds. Put on one zero, their energies agreed within 0.13 meV per atom in nine of ten, but about one magnetic run in fifty ended in another state."}, "notes": ["A learned potential took the relaxation's first steps, and DFT finished it. No distortion of lower symmetry was looked for, except any that an order of spins or orbitals brings, so the crystal may be unstable against one.", "The hull is built from a list of measured and predicted phases of these elements, in the same method. Most of those were relaxed by a learned potential and then loosely by DFT, which in a few left the potential's cell as it was.", "In our tests the cohesive energies of 22 transition metals missed by 0.4 eV per atom on average, and a compound carries its elements' errors in proportion.", "A label such as Cu1 counts that element's sites, in the structure's order.", "The formation energy is relative to fcc Cu, O₂ molecules and F₂ molecules.", "Without a U, r²SCAN can turn an insulating oxide or halide with moments into a metal.", "r²SCAN can give a metal moments that are too large, or that the real one lacks, and can choose the wrong order."], "caution": "Some of these results are doubtful; see the notes after them.", "structure": {"cell": {"a": 3.235, "b": 6.376, "c": 10.297, "alpha": 108.02, "beta": 93.79, "gamma": 93.58}, "sites": [["Cu", "1a", 0, 0, 0], ["Cu", "1a", 0.0038, 0.3339, 0.6645], ["Cu", "1a", 0.4979, 0.8354, 0.6655], ["Cu", "1a", 0.5026, 0.4996, 0.9986], ["Cu", "1a", 0.516, 0.1456, 0.3313], ["Cu", "1a", 0.9948, 0.6795, 0.3322], ["O", "1a", 0.0081, 0.9641, 0.3228], ["F", "1a", 0.0393, 0.6275, 0.6592], ["F", "1a", 0.0423, 0.2927, 0.9925], ["F", "1a", 0.4487, 0.7494, 0.4699], ["F", "1a", 0.4619, 0.4087, 0.8024], ["F", "1a", 0.4645, 0.0755, 0.135], ["F", "1a", 0.5461, 0.2589, 0.5266], ["F", "1a", 0.5423, 0.9237, 0.8611], ["F", "1a", 0.5403, 0.5904, 0.1944], ["F", "1a", 0.9594, 0.0417, 0.6721], ["F", "1a", 0.9632, 0.7047, 1.003], ["F", "1a", 0.9846, 0.3761, 0.3351]], "relaxed_in": "r²SCAN", "before_relaxation": {"source": "a calculated one from the Materials Project", "space_group": "P1", "cell": {"a": 3.203, "b": 6.38, "c": 10.264, "alpha": 107.8, "beta": 93.3, "gamma": 93.12}, "sites": [["Cu", "1a", 0, 0, 0], ["Cu", "1a", 0.0011, 0.3312, 0.662], ["Cu", "1a", 0.4986, 0.8335, 0.6663], ["Cu", "1a", 0.5012, 0.4978, 0.9954], ["Cu", "1a", 0.5144, 0.1452, 0.3313], ["Cu", "1a", 0.9982, 0.6775, 0.3318], ["O", "1a", 0.0063, 0.9636, 0.3244], ["F", "1a", 0.0275, 0.6294, 0.6637], ["F", "1a", 0.0326, 0.2947, 0.9939], ["F", "1a", 0.4525, 0.7418, 0.4702], ["F", "1a", 0.4709, 0.4008, 0.7988], ["F", "1a", 0.4776, 0.0709, 0.1329], ["F", "1a", 0.5281, 0.2641, 0.5276], ["F", "1a", 0.5286, 0.9296, 0.8625], ["F", "1a", 0.5427, 0.5914, 0.1923], ["F", "1a", 0.9666, 0.0372, 0.6681], ["F", "1a", 0.9723, 0.7008, 0.9968], ["F", "1a", 0.9925, 0.3717, 0.3328]]}}, "values": {"formation_energy_eV_per_atom": -1.681, "energy_above_hull_meV_per_atom": 44, "cohesive_energy_eV_per_atom": 3.67, "band_gap_eV": 0.0, "states_at_fermi_level_per_eV_per_atom": 0.06, "unenhanced_sommerfeld_coefficient_mJ_per_K2_per_mol_of_atoms": 0.14, "density_g_per_cm3": 5.01, "volume_Å3_per_atom": 11.16, "magnetic_order": "ferrimagnetic", "kind_of_order_is_decided_in_this_method": false, "net_moment_μB_per_formula_unit": 1.0, "dimensions_of_bonding": 3, "is_polar": true, "nearest_neighbours_Å": {"Cu–O": 1.85, "Cu–F": 1.89}, "neighbours": {"Cu1, Cu2, Cu3 and Cu4": "6 F (4 at 1.89 to 1.92 and 2 at 2.24 to 2.32 Å) [CuF₆ octahedron, uneven bonds, angles 78 to 102°]", "Cu5": "4 F (3 at 1.91 to 2.03 and 1 at 2.33 Å) and 2 O at 1.93 and 2.02 Å [CuF₄O₂ octahedron, uneven bonds, angles 75 to 110°]", "Cu6": "1 O at 1.85 Å and 5 F (3 at 1.90 to 1.94 and 2 at 2.32 to 2.33 Å) [CuOF₅ octahedron, uneven bonds, angles 80 to 100°]", "O": "3 Cu (1 at 1.85, 1 at 1.93 and 1 at 2.02 Å)", "F1, F2, F5, F9 and F10": "3 Cu (2 at 1.89 to 1.92 and 1 at 2.24 to 2.27 Å, the nearest two 133° apart)", "F3, F4, F6, F7 and F8": "3 Cu (2 at 1.90 to 1.92 and 1 at 2.31 to 2.33 Å, the nearest two 132 to 135° apart)", "F11": "3 Cu (1 at 1.94, 1 at 2.03 and 1 at 2.33 Å, the nearest two 133° apart)"}, "shortest_distances_of_other_pairs_Å": {"Cu–Cu": 3.24}, "lowest_mixture_of_other_formulas": [{"formula": "CuF2", "space_group": "P2_1/c", "share_of_atoms": 0.833, "formation_energy_eV_per_atom": -1.833, "structure_is_from": "the Materials Project"}, {"formula": "Cu2OF2", "space_group": "C2/c", "share_of_atoms": 0.139, "formation_energy_eV_per_atom": -1.414, "structure_is_from": "our own calculations"}, {"formula": "O2", "space_group": "C2/m", "share_of_atoms": 0.028, "formation_energy_eV_per_atom": -0.028, "structure_is_from": "the Materials Project"}], "energy_above_that_mixture_meV_per_atom": 44}, "notes_on_the_results": {"notes": ["The states at the Fermi level are averaged over about 0.1 eV. Its bands overlap so little that this average may be what gives it most of them, so they and the Sommerfeld coefficient are only rough.", "Through their 6 F, Cu1 to Cu4 each share edges with 2 Cu, and corners with 8 Cu (Cu–F–Cu 124 to 135°). Through its 2 O and 4 F, Cu5 shares edges with 2 Cu, and corners with 8 Cu (Cu–O/F–Cu 124 to 133°). Through its 1 O and 5 F, Cu6 shares edges with 2 Cu, and corners with 8 Cu (Cu–O/F–Cu 124 to 135°).", "Another structure of this formula, one from the Materials Project in space group P1 too but with its atoms arranged differently, lies 5 meV per atom below the crystal. That structure has a formation energy of −1.686 eV per atom and 11.2 Å³ per atom, and is listed with 18 atoms in its primitive cell. On its own mesh of k-points, that structure's gap is 0.4 eV in r²SCAN (a full calculation may find another magnetic order, and a gap that differs by about 1 eV).", "The magnetic order is undecided, since the lowest states are too close to rank with confidence.", "The gap depends on the order: in r²SCAN and on the same k-points, another state, with opposed spins and no net moment, has a gap of 0.23 eV.", "Against the structure on which the magnetic orders were first compared, the lowest one's relaxation strains the crystal by up to 1.1% and shifts atoms by up to 0.14 Å.", "Any gap is under 0.05 eV, as the valence and conduction bands touch or nearly do."]}, "run_times": {"relaxation_and_ground_state": ["The learned potential PET-MAD, first guess at the structure, which DFT may not use (18 atoms): 14 s on 4 vCPUs (Intel Xeon).", "r²SCAN single point, 58 runs: from 14 s (18 atoms, 112 k-points, light settings) to 6.2 min (36 atoms, 288 k-points, spin-polarised) on 16 vCPUs, summing to 51 min.", "r²SCAN relaxation, 6 runs (spin-polarised, 7 steps): from 57 s (18 atoms, 112 k-points) to 5.2 min (36 atoms, 100 k-points) on 16 vCPUs (Intel Xeon), summing to 15 min.", "r²SCAN single point with band energies, 4 runs (18 atoms, 576 k-points, spin-polarised): from 97 s (bands at 14 k-points) to 5.3 min (bands at 287 k-points) on 16 vCPUs (Intel Xeon), summing to 14 min.", "Together these used 21 vCPU-hours."]}}